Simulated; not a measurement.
{"formula": "Cs(NH3)2Cl", "space_group": "C2/c", "property": "one free layer's structure and bands, and the energy to peel it off the crystal", "method": {"name": "r²SCAN+rVV10, with HSE06 for the gap that is marked so", "program": "dft", "known_error": "In our tests its exfoliation energies lay within the wide scatter of measurements for three crystals and 35% under the one measurement for a fourth, the gaps of 11 monolayers were on average a fifth narrower than tunnelling spectra give on a substrate (which itself narrows them), and the ionisation energies of three dichalcogenides were within 0.15 eV of the usual values on a substrate, so that with the narrow gaps their affinities came out 0.4 to 0.6 eV too large, while wide-gap BN's ionisation energy was 1.5 eV too small. Those tests were all without HSE06."}, "notes": ["Energies are for each Å² that the layer has in the crystal.", "The layers touch through hydrogen atoms and may be held by hydrogen bonds, which hold none of the crystals in our tests.", "The layer's values leave out spin–orbit coupling.", "The shortest contact between the crystal's layers is H–H.", "The layer was relaxed with about 14 Å of vacuum between its images, keeping its symmetry, and wasn't tested for distortions or unstable vibrations.", "The space group and the ground state are the bulk crystal's, as are the sizes of the errors in the later notes, though their warnings about the method hold for the layer too.", "The remaining notes are on the crystal's structure and ground state.", "The gap in r²SCAN+rVV10 is typically 20 to 30% too narrow, by our tests."], "caution": "Some of these results are doubtful; see the notes after them.", "structure": {"free_layer": {"layer_group_in_its_standard_setting": "p112/a", "cell": {"a": 5.647, "b": 6.743, "gamma": 103.79}, "columns": ["element", "x", "y", "height_Å"], "atoms": [["Cs", 0.75, 0.75, -0.473], ["Cs", 0.25, 0.25, 0.473], ["N", 0.1647, 0.9758, -2.534], ["N", 0.3353, 0.5242, -2.534], ["N", 0.6647, 0.4758, 2.534], ["N", 0.8353, 0.0242, 2.534], ["H", 0.1415, 0.8871, -3.365], ["H", 0.3585, 0.6129, -3.365], ["H", 0.074, 0.0871, -2.702], ["H", 0.426, 0.4129, -2.702], ["H", 0.1539, 0.4562, -2.476], ["H", 0.3461, 0.0438, -2.476], ["H", 0.6539, 0.9562, 2.476], ["H", 0.8461, 0.5438, 2.476], ["H", 0.574, 0.5871, 2.702], ["H", 0.926, 0.913, 2.702], ["H", 0.6415, 0.3871, 3.365], ["H", 0.8585, 0.1129, 3.365], ["Cl", 0.75, 0.25, -1.641], ["Cl", 0.25, 0.75, 1.641]], "relaxed_in": "r²SCAN+rVV10"}, "bulk_crystal": {"cell": {"a": 6.958, "b": 12.644, "c": 6.49, "beta": 113.22}, "sites": [["Cs", "4e", 0, 0.2114, 0.25], ["N", "8f", 0.2405, 0.0673, 0.7087], ["H", "8f", 0.0865, 0.0502, 0.6612], ["H", "8f", 0.1834, 0.503, 0.2795], ["H", "8f", 0.21, 0.4041, 0.1315], ["Cl", "4e", 0, 0.6735, 0.25]], "relaxed_in": "r²SCAN+rVV10", "starting_structure": "a calculated one from the Alexandria database"}}, "values": {"exfoliation_energy_meV_per_Å2": null, "exfoliation_energy_without_relaxing_the_layer_meV_per_Å2": 23.0, "layer_band_gap_eV": null, "layer_spacing_in_the_crystal_Å": 6.32, "shortest_contact_between_layers_Å": 2.33}, "ground_state": {"method": "r²SCAN+rVV10", "program": "dft", "energy_above_hull_meV_per_atom": 27, "magnetic_order": "none"}, "notes_on_the_results": {"notes": ["As the free layer relaxes it breaks or forms bonds (Cs–H goes from 4.03 to 3.39 Å), so it's no longer the crystal's layer. The state of the free layer is in doubt, since its cell was still changing at our limit on its steps. So the relaxed layer's figures are unreliable, and none is given as a value. Its structure is given as its runs left it.", "The layer changes its shape when it's freed, with atoms moving by up to 1.0 Å.", "In the search for a better stacking of the layers, at least one stacking formed or broke a bond as its atoms relaxed, and is counted as it was before that.", "Where the edges lie is less sure than the gap, since other valleys may come close.", "In HSE06, by the DFT code, at the same positions and without spin–orbit coupling, the layer's gap is 5.66 eV, direct or nearly so. The crystal's gap in HSE06 is 5.91 eV.", "The lowest empty level lies so near the vacuum's that it may be a diffuse state, which spreads out from the layer's faces. Its depth, and so the gap and the affinity, can depend much on the functional."]}, "run_times": {"this_property": ["r²SCAN+rVV10 single point, 9 runs (20 atoms, 80 k-points): 5 to 13 s each on 16 vCPUs, summing to 69 s.", "r²SCAN+rVV10 single point, 2 runs (20 atoms, 16 k-points, cell with vacuum): 23 to 28 s each on 4 vCPUs (Intel Xeon).", "r²SCAN+rVV10 relaxation in a fixed cell, 14 runs (20 atoms): from 11 s (16 k-points, cell with vacuum, 6 steps) to 34 s (16 k-points, cell with vacuum, 7 steps) on 16 vCPUs (Intel Xeon), summing to 3.8 min.", "r²SCAN+rVV10 single point with band energies, 2 runs (20 atoms, 16 k-points, cell with vacuum): 13 s (bands at 51 k-points) and 14 s (bands at 10 k-points) on 16 vCPUs (Intel Xeon).", "HSE06 single point with band energies (20 atoms, 10 k-points, bands at 4 k-points, cell with vacuum): 18 s on 32 vCPUs (Intel Xeon).", "HSE06 single point (20 atoms, 3×3×3 k-mesh): 17 s on 16 vCPUs (Intel Xeon).", "Together these used 1.7 vCPU-hours."]}}